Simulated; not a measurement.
{"formula": "TlCuHfS3", "space_group": "Cmcm", "property": "orbital make-up of the electronic states", "method": {"name": "r²SCAN, with Löwdin's projections of the states", "program": "our DFT code", "known_error": "In our tests on 61 crystals, our DFT code and VASP agreed within 0.05 eV on a centre and 1 point on a share nine times in ten, but another choice of orbitals often changes a share by 10 to 60% of itself, and typically moves a centre by 0.1 eV, or by 0.3 for an early metal's d and 0.7 for a metal's p."}, "notes": ["Our DFT code projects the states on free atoms' orbitals, made orthogonal by Löwdin's method, and our own script averages over energy, so counts and shares are approximate.", "A shell's centre is the mean energy of the middle 80% of its filled states, over all its element's atoms, and its marks are the means around their 10% and 90% points. Its count includes its share of the bonds, so a formally empty shell has one too.", "Energies are from the valence-band top, and states are counted down to −12 eV, or −17 for Tl 6s, Tl 6p, Hf 5d and S 3p. A shell may have gaps between its marks, so its centre is a mean and needn't be a level. Weight in a distant band can pull a mark far out, and the centre too.", "The shares of the highest filled and the lowest empty state are means over any states that are degenerate with them. Those within 0.3 eV can differ, since a flatter band nearby can outweigh that state.", "The rest of the states lies in shells that aren't named, such as most elements' outer s, or in no orbital, as between the atoms. Most metals' empty p shells aren't projected on, so their neighbours' counts and shares take in part of that weight.", "These states are calculated without spin–orbit coupling, which would split Hf 5d and Tl 6p.", "The remaining notes are on the crystal's structure and ground state.", "r²SCAN puts Cu's and Ag's filled d levels too high, so such a compound's gap is typically 0.6 to 1.1 eV too narrow, and can close."], "values": {"filled_shells": {"Tl 6s": {"electrons_per_atom": 1.9, "centre_eV": -4.84, "lower_mark_eV": -6.7, "upper_mark_eV": -2.3}, "Tl 6p": {"electrons_per_atom": 0.9, "centre_eV": null, "lower_mark_eV": null, "upper_mark_eV": -1.5}, "Cu 3d": {"electrons_per_atom": 9.6, "centre_eV": -2.41, "lower_mark_eV": -4.1, "upper_mark_eV": -0.9}, "Hf 5d": {"electrons_per_atom": 2.7, "centre_eV": null, "lower_mark_eV": null, "upper_mark_eV": -1.5}, "S 3p": {"electrons_per_atom": 4.7, "centre_eV": -3.43, "lower_mark_eV": -5.6, "upper_mark_eV": -1.0}}, "shares_within_0.3_eV_of_the_valence_band_top_percent": {"S 3p": 57, "Cu 3d": 37, "Hf 5d": 3, "Tl 6p": 1, "the rest": 2}, "shares_within_0.3_eV_of_the_conduction_band_bottom_percent": {"Hf 5d": 73, "S 3p": 12, "Tl 6p": 3, "Cu 3d": 2, "the rest": 9}, "shares_of_the_highest_filled_state_percent": {"S 3p": 64, "Cu 3d": 35, "the rest": 1}, "shares_of_the_lowest_empty_state_percent": {"Hf 5d": 78, "Tl 6p": 8, "S 3p": 7, "Cu 3d": 1, "the rest": 6}}, "structure": {"cell": {"a": 3.704, "b": 14.248, "c": 9.76}, "sites": [["Tl", "4c", 0, 0.2578, 0.25], ["Cu", "4c", 0, 0.5398, 0.25], ["Hf", "4a", 0, 0, 0], ["S", "4c", 0, 0.9409, 0.25], ["S", "8f", 0, 0.3795, 0.5486]], "relaxed_in": "r²SCAN", "starting_structure": "a calculated one from the Materials Project"}, "ground_state": {"method": "r²SCAN", "program": "our DFT code", "energy_above_hull_meV_per_atom": 0, "magnetic_order": "none"}, "notes_on_the_results": {"notes": ["Part of Tl 6p lies far down, among the s bands, which pull its lower mark down to −13.5 eV, and can pull its centre too, which comes out at −5.82 eV, so neither is given as a value.", "Part of Hf 5d lies far down, among the s bands, which pull its lower mark down to −11.9 eV, and can pull its centre too, which comes out at −4.39 eV, so neither is given as a value."]}, "run_times": {"this_property": ["Our DFT code, r²SCAN single point with density of states (12 atoms, 147 k-points, 1,536-point k-mesh for the density of states): 41 s on 16 vCPUs (AMD EPYC)."]}}